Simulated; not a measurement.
{"formula": "Li2Ni3O6", "space_group": "P-1", "property": "relaxed structure and formation energy", "method": {"name": "r²SCAN+U (U = 2.4 eV on Ni)", "program": "dft", "known_error": "On oxides and halides with a U in our tests, it missed measured formation enthalpies by 0.03 eV per atom and volumes by 1% on average. Its competing phases and elements may have used any of our builds. Put on one zero, their energies agreed within 0.13 meV per atom in nine of ten, but about one magnetic run in fifty ended in another state."}, "notes": ["A learned potential took the relaxation's first steps, and DFT finished it. No distortion of lower symmetry was looked for, except any that an order of spins or orbitals brings, so the crystal may be unstable against one.", "The hull is built from a list of measured and predicted phases of these elements, in the same method. Most of those were relaxed by a learned potential and then loosely by DFT, which in a few left the potential's cell as it was.", "The energies of the metals with a U, and of O₂, F₂ and Cl₂, each have a shift that is fitted to measured formation enthalpies.", "A label such as Ni1 counts that element's sites, in the structure's order.", "The formation energy is relative to bcc Li, Ni's fitted energy and O₂'s fitted energy.", "The relaxed crystal is itself among the listed phases, one from the Materials Project.", "Its gap is called direct or indirect in the zone of the magnetic cell, which is twice as large as the crystal's primitive cell and folds its bands.", "In our tests on oxides, the gap in r²SCAN with a U missed measured ones by 0.5 eV on average, and was about as often too wide as too narrow.", "r²SCAN+U can choose the wrong magnetic order, or give one to a crystal that really has none."], "caution": "Some of these results are doubtful; see the notes after them.", "values": {"formation_energy_eV_per_atom": -1.301, "energy_above_hull_meV_per_atom": 34, "band_gap_eV": 0.56, "gap_is_direct": false, "least_direct_gap_eV": 0.84, "density_g_per_cm3": 4.74, "volume_Å3_per_atom": 9.11, "magnetic_order": "antiferromagnetic", "kind_of_order_is_decided_in_this_method": true, "net_moment_μB_per_formula_unit": 0.0, "dimensions_of_bonding": 3, "is_polar": false, "nearest_neighbours_Å": {"Ni–O": 1.87, "Li–O": 2.02}, "neighbours": {"Li": "6 O at 2.02 to 2.42 Å [LiO₆ octahedron, uneven bonds, angles 77 to 109°]", "Ni1": "6 O (4 at 1.87 and 2 at 1.88 Å) [NiO₆ octahedron, angles 82 to 98°]", "Ni2": "6 O at 1.87 to 2.11 Å [NiO₆ octahedron, uneven bonds, angles 81 to 99°]", "O1": "3 Ni (1 at 1.87, 1 at 1.88 and 1 at 2.11 Å) and 3 Li (1 at 2.09, 1 at 2.19 and 1 at 2.42 Å)", "O2": "3 Ni (1 at 1.87, 1 at 1.88 and 1 at 2.09 Å) and 2 Li at 2.02 and 2.03 Å", "O3": "3 Ni (1 at 1.87, 1 at 1.88 and 1 at 1.91 Å) and 1 Li at 2.04 Å"}, "shortest_distances_of_other_pairs_Å": {"Ni–Ni": 2.76, "Li–Ni": 2.77, "Li–Li": 2.84}, "lowest_mixture_of_other_formulas": [{"formula": "LiNi2O4", "space_group": "P4_332", "share_of_atoms": 0.579, "formation_energy_eV_per_atom": -1.234, "structure_is_from": "the Materials Project"}, {"formula": "Li2NiO3", "space_group": "C2/m", "share_of_atoms": 0.297, "formation_energy_eV_per_atom": -1.604, "structure_is_from": "the Materials Project"}, {"formula": "Ni7O8", "space_group": "Fm-3m", "share_of_atoms": 0.124, "formation_energy_eV_per_atom": -1.166, "structure_is_from": "our own calculations"}], "energy_above_that_mixture_meV_per_atom": 34}, "structure": {"cell": {"a": 2.842, "b": 5.752, "c": 6.516, "alpha": 73.82, "beta": 78.35, "gamma": 87.56}, "sites": [["Li", "2i", 0.3376, 0.1972, 0.3032], ["Ni", "1a", 0, 0, 0], ["Ni", "2i", 0.3412, 0.6686, 0.3314], ["O", "2i", 0.1115, 0.082, 0.6963], ["O", "2i", 0.2064, 0.5776, 0.638], ["O", "2i", 0.4925, 0.2185, 0.9793]], "relaxed_in": "r²SCAN+U (U = 2.4 eV on Ni)", "before_relaxation": {"source": "a calculated one from the Materials Project", "space_group": "P-1", "cell": {"a": 2.877, "b": 5.853, "c": 6.535, "alpha": 73.92, "beta": 77.94, "gamma": 87.48}, "sites": [["Li", "2i", 0.3383, 0.1925, 0.31], ["Ni", "1a", 0, 0, 0], ["Ni", "2i", 0.3412, 0.6679, 0.331], ["O", "2i", 0.1152, 0.0843, 0.6939], ["O", "2i", 0.2044, 0.5764, 0.6402], ["O", "2i", 0.4911, 0.2152, 0.9827]]}}, "notes_on_the_results": {"notes": ["Through its 6 O, Li shares edges with 4 Li and 6 Ni, and corners with 6 Ni. Through its 6 O, Ni1 shares edges with 4 Li and 6 Ni, and corners with 2 Li. Through its 6 O, Ni2 shares edges with 4 Li and 6 Ni, and corners with 5 Li.", "Another structure of this formula, one from the Materials Project in space group Cc, lies 13 meV per atom above the crystal.", "Occupations of the d shells' natural orbitals, out of 1 for each spin, with U = 2.4 eV on Ni: Ni1, majority 1.00 × 2, 0.99, 0.55, 0.53 and minority 1.00 × 2, 0.99, 0.54, 0.52; Ni2, majority 1.00 × 2, 0.99 × 2, 0.59 and minority 1.00, 0.99 × 2, 0.36, 0.24.", "The electrons with a U may settle in several states, and this is the lowest that a search found in this cell."]}, "run_times": {"relaxation_and_ground_state": ["r²SCAN+U single point, 9 runs (11 atoms): from 7 s (192 k-points, light settings) to 17 s (84 k-points, spin-polarised) on 4 vCPUs, summing to 1.8 min.", "r²SCAN+U single point, 22 runs (spin-polarised): from 4 s (22 atoms, 36 k-points, light settings) to 22 s (22 atoms, 96 k-points, light settings) on 16 vCPUs, summing to 4.6 min.", "r²SCAN+U search for the lowest filling of the orbitals, 3 runs (spin-polarised, light settings): from 17 s (22 atoms, 18 k-points) to 26 s (11 atoms, 30 k-points) on 4 vCPUs, summing to 66 s.", "r²SCAN+U relaxation, 2 runs (spin-polarised): 18 s (11 atoms, 192 k-points, 12 steps) and 38 s (22 atoms, 245 k-points, 7 steps) on 16 vCPUs (AMD EPYC).", "r²SCAN+U single point with band energies, 2 runs (22 atoms, 245 k-points, spin-polarised): 47 s (bands at 45 k-points) and 79 s (bands at 331 k-points) on 16 vCPUs (Intel Xeon).", "Together these used 2.2 vCPU-hours."]}}